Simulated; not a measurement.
{"formula": "La2Mn3FeSi4", "space_group": "P-4m2", "property": "electric field gradients and quadrupole couplings", "method": {"name": "r²SCAN", "program": "dft", "known_error": "In our tests on 74 crystals, none a known magnet or with a U, 83 quadrupole couplings lay typically 10% from the measured ones, but small ones can be far off, and in four salts with nearly degenerate d orbitals Fe's Mössbauer splittings were mostly 1.6 to 3 times too large."}, "notes": ["The gradients are for atoms at rest. Vzz is the tensor's principal value of largest size. A coupling is the size of eQVzz/h, for the isotope's tabulated quadrupole moment Q (Stone, IAEA, INDC(NDS)-0833, 2021). A site's number counts its element's sites in the structure's order.", "The gradients are those of the magnetic state, whose order, uneven filling of the orbitals or slight distortion can give a site a gradient or an asymmetry that the structure's symmetry forbids. Where it makes a site's atoms differ, the largest is given. An NQR line leaves out the hyperfine field of that order, which would split it.", "The remaining notes are on the crystal's structure and ground state.", "r²SCAN puts the magnetic metals Cr, Fe and Co too low in energy beside many of their compounds, so one that has been made can seem unstable, most of all where that element is among its competing phases.", "r²SCAN can give a metal moments that are too large, or that the real one lacks, and can choose the wrong order."], "caution": "Some of these results are doubtful; see the notes after them.", "values": {"sites": {"La": {"Vzz_1e21_V_per_m2": 1.88, "asymmetry": 0.48, "isotope": "139La", "quadrupole_coupling_size_MHz": 9.35, "highest_NQR_line_MHz": 1.95}, "Mn1": {"Vzz_1e21_V_per_m2": 0.59, "asymmetry": 0.0, "Vzz_axis": "along c", "isotope": "55Mn", "quadrupole_coupling_size_MHz": 4.74, "highest_NQR_line_MHz": 1.42}, "Mn2": {"Vzz_1e21_V_per_m2": 0.51, "asymmetry": 0.0, "Vzz_axis": "along c", "isotope": "55Mn", "quadrupole_coupling_size_MHz": 4.07, "highest_NQR_line_MHz": 1.22}, "Mn3": {"Vzz_1e21_V_per_m2": 0.28, "asymmetry": 0.0, "Vzz_axis": "along c", "isotope": "55Mn", "quadrupole_coupling_size_MHz": 2.21, "highest_NQR_line_MHz": 0.662}, "Fe": {"Vzz_1e21_V_per_m2": 0.36, "asymmetry": 0.0}, "Si1": {"Vzz_1e21_V_per_m2": 3.66, "asymmetry": 0.37}, "Si2": {"Vzz_1e21_V_per_m2": 2.92, "asymmetry": 0.13}}}, "structure": {"cell": {"a": 4.162, "c": 10.356}, "sites": [["La", "2g", 0, 0.5, 0.2578], ["Mn", "1a", 0, 0, 0], ["Mn", "1b", 0.5, 0.5, 0], ["Mn", "1c", 0.5, 0.5, 0.5], ["Fe", "1d", 0, 0, 0.5], ["Si", "2g", 0, 0.5, 0.6191], ["Si", "2g", 0, 0.5, 0.8638]], "relaxed_in": "r²SCAN", "starting_structure": "a calculated one from the Materials Project"}, "ground_state": {"method": "r²SCAN", "program": "dft", "energy_above_hull_meV_per_atom": 12, "magnetic_order": "ferrimagnetic"}, "notes_on_the_results": {"notes": ["By Löwdin's projections, Mn1's d orbitals hold 5.58 electrons, and dxy + dx²−y² − (dxz + dyz)/2 − dz² is +0.01, with z along the axis of Vzz; Mn2's d orbitals hold 5.59 electrons, and dxy + dx²−y² − (dxz + dyz)/2 − dz² is 0.00, with z along the axis of Vzz; Mn3's d orbitals hold 5.62 electrons, and dxy + dx²−y² − (dxz + dyz)/2 − dz² is −0.01, with z along the axis of Vzz. These counts move charge from anions to cations, so they compare only between sites with like neighbours, and to about 0.03 electron. A positive imbalance makes Vzz more positive, but uneven p orbitals, which aren't counted, often outweigh it.", "At La, Fe, Si1 and Si2, a coarser mesh of k-points may change the gradient by up to a quarter, or by 0.04 × 10²¹ V/m² where it is small."]}, "run_times": {"this_property": ["r²SCAN single point with electric field gradients, 2 runs (10 atoms, spin-polarised): 54 s (1,014 k-points) and 2.1 min (2,250 k-points) on 16 vCPUs (AMD EPYC).", "r²SCAN single point (10 atoms, 576 k-points, spin-polarised): 50 s on 16 vCPUs (AMD EPYC).", "Together these used 61 vCPU-minutes."]}}